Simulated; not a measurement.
{"material": "amorphous SiO₂/largely crystalline HfO₂ with an oxide layer of 75% Sc and 25% Bi", "family": "dipole layers between amorphous silica and largely crystalline hafnia", "design": {"dopant": "Bi", "codopant": "Sc", "share": 75}, "added_cations_1e14_per_cm2": {"Bi": 1.81, "Sc": 5.44}, "method": "Learned potentials made this structure. NEP89 quenched the two films, and PET-MAD relaxed them, and then, with every mass set to 25 u, melted the middle of the stack at 5000 K, held it at 3200 K for 4.5 ps, cooled it to 1400 K in 9 ps and then to 100 K, and relaxed it. r²SCAN at 500 eV (PAW, Γ point, dipole correction) then relaxed it for up to 12 steps, towards 0.12 eV/Å. Atoms tagged 0 stayed where the potentials put them, and those tagged 2 moved as one body. The undoped stacks' and crystalline oxides' values were calculated beforehand in the DFT code, with the same PAW files. A threshold shift is the vacuum step of a blank, which is the same stack with a layer of HfO₂, less this stack's.", "check_against_measurements": "This method missed its check: for six elements, differences between mean shifts were 0.32 V off, where 0.25 was allowed and predicting no change gives 0.44. That supports a large change's direction, and not its size. The other quantities are unchecked. No measured shift was compared for Bi. Measured with Sc alone, in other stacks: −0.05 V for a whole film of its oxide, with fixed charge taken out (Adachi et al., ECS Transactions 11(4), 157, 2007).", "limits": "There is no silicon channel, gate metal or fixed charge, and the layer was put at the interface by hand. The potentials have no explicit long-range electrostatics. PET-MAD's energies favour large dipoles more than r²SCAN's do, so it probably exaggerates differences between layers. The slab's free faces can set its gap. The melt's height is fixed by an assumed volume for each oxide, which the added thickness mostly repeats.", "note": "This is one small glass. Its step scatters from glass to glass by 0.6 to 1.2 V, depending on the layer, so only the mean of many is a prediction. A state's shares are as the DFT code divides it among the atoms, and another division would give other shares.", "zero_of_the_shifts": "The blank only adds HfO₂ to HfO₂, which should shift nothing, yet its vacuum step lies 0.26 ± 0.05 V from that of the stack with no layer, for an unknown cause. So the zero of these shifts is unsure by about that much, and those from the blank were mostly more negative than the measured ones.", "threshold_shift_of_all_cells_V": {"mean": -0.292, "standard_error": 0.066, "cells": 126, "mean_from_the_stack_with_no_layer": -0.022}, "r2SCAN": {"vacuum_step_hafnia_less_silica_eV": -1.27, "slab_gap_eV": 4.069, "highest_filled_state_shares": {"O": 0.95, "Si": 0.0, "Hf": 0.05, "Bi": 0.0, "Sc": 0.0}, "lowest_empty_state_shares": {"O": 0.41, "Si": 0.01, "Hf": 0.49, "Bi": 0.01, "Sc": 0.09}, "threshold_shift_V": -0.081, "largest_force_left_eV_per_angstrom": 0.072, "dopants": {"Bi": {"effective_coordination_number": 2.97, "oxygen_bond_angstrom": 2.107, "share_of_its_oxygens_on_Si": 0.67, "share_of_its_oxygens_on_Hf": 0.33}, "Sc": {"effective_coordination_number": 5.03, "oxygen_bond_angstrom": 2.095, "share_of_its_oxygens_on_Si": 0.35, "share_of_its_oxygens_on_Hf": 0.7}}, "Si_O_Si_bridges": 40, "oxygens_on_one_Si": 16, "O_O_bonds": 0}, "structure_from_the_learned_potentials": {"cell_angstrom": [10.5, 10.5, 29.0], "elements": "O O O O Si O O Si O Si O Si O O O O O Si Si O O Si Si Si O Si O O O Si O O O Si Si O O O Si O Si O O Si O Si O O Si O O O O O Si O O O O O O Si O Si Si O O O Si O O Si O O Hf O O O O O Hf O Hf Hf O O O Hf Hf O Hf Hf O O Hf Hf O O O O O O O O O Hf O O Hf Hf O O O O O O O Hf O O O Hf Hf Hf O Hf Hf O O O Hf O O O Hf O O O Hf O Hf O Hf O O O Bi O Sc O Sc Sc O Bi Sc Sc O O O O Sc O O O", "tags": "11101010110011101010101001111111010100000111000000000001100111001111000111221212221211212222211111112212122121221211212111211122221221122111212211111111111111111111", "positions_angstrom": [[2.65, 5.855, 11.519], [7.369, 7.937, 12.554], [2.2, 2.28, 12.384], [5.884, 2.443, 5.58], [2.848, 1.12, 11.484], [0.564, 1.267, 5.495], [9.889, 1.918, 12.135], [8.22, 1.629, 8.38], [8.802, 5.984, 9.401], [3.93, 5.364, 10.652], [4.979, 0.571, 7.345], [3.121, 4.092, 7.762], [6.597, 10.148, 11.472], [9.506, 6.048, 18.551], [1.562, 7.564, 13.22], [8.508, 2.124, 5.34], [7.837, 8.279, 9.85], [9.2, 8.319, 5.957], [4.349, 7.809, 9.152], [8.0, 7.351, 5.351], [5.624, 1.185, 9.709], [5.835, 0.018, 8.598], [10.304, 5.907, 17.044], [1.862, 1.843, 8.857], [3.276, 1.653, 5.711], [7.7, 8.946, 11.348], [8.489, 2.028, 9.916], [3.406, 4.726, 9.254], [10.495, 6.379, 11.515], [1.35, 6.2, 12.436], [10.18, 4.028, 10.512], [0.884, 6.163, 9.143], [7.012, 6.582, 7.628], [10.221, 5.606, 10.092], [3.934, 6.487, 6.25], [3.034, 8.436, 9.798], [9.583, 1.3, 7.577], [5.411, 6.386, 5.555], [4.66, 1.943, 6.53], [0.157, 7.94, 5.308], [6.974, 6.236, 6.027], [1.978, 10.287, 11.658], [3.028, 1.671, 9.951], [9.901, 2.456, 10.572], [1.915, 0.639, 7.765], [9.534, 1.0, 5.973], [1.792, 3.168, 7.894], [2.84, 7.321, 5.39], [8.152, 7.243, 8.588], [7.395, 0.229, 8.192], [2.162, 9.77, 5.504], [4.149, 7.168, 7.691], [7.429, 4.682, 5.708], [3.195, 5.057, 6.475], [1.643, 8.293, 5.887], [6.708, 4.622, 13.557], [4.86, 6.656, 10.215], [9.048, 9.944, 5.706], [7.467, 2.858, 7.622], [8.941, 5.623, 16.19], [4.792, 4.402, 11.659], [5.783, 1.031, 11.282], [4.41, 3.12, 7.619], [1.981, 0.748, 6.12], [5.658, 3.626, 12.827], [0.539, 1.682, 9.77], [5.439, 9.023, 8.993], [6.394, 2.34, 12.029], [7.337, 3.072, 6.014], [9.196, 7.953, 7.56], [1.437, 8.235, 7.484], [9.277, 0.464, 12.757], [6.017, 7.913, 18.083], [9.265, 8.891, 17.733], [2.239, 0.5, 23.264], [0.486, 6.899, 23.688], [2.122, 2.859, 15.316], [2.242, 9.747, 21.68], [7.347, 0.349, 19.045], [5.74, 9.754, 21.677], [9.238, 0.501, 23.262], [5.739, 7.227, 21.877], [9.156, 9.854, 19.497], [5.739, 0.504, 23.261], [6.712, 5.442, 18.17], [2.25, 9.438, 17.712], [5.739, 1.977, 21.871], [3.884, 9.67, 16.237], [7.49, 8.341, 22.16], [7.49, 4.459, 23.634], [5.738, 5.754, 23.265], [0.49, 3.087, 22.162], [3.99, 4.458, 23.637], [0.55, 3.571, 20.007], [6.349, 1.215, 17.462], [0.637, 2.649, 16.895], [0.916, 4.754, 17.366], [5.157, 9.539, 14.51], [7.163, 2.589, 15.844], [0.38, 0.454, 19.388], [0.489, 4.457, 23.634], [9.24, 7.222, 21.868], [0.484, 8.478, 20.033], [7.492, 6.901, 23.687], [7.631, 8.457, 20.052], [7.49, 3.091, 22.16], [2.239, 7.22, 21.874], [2.113, 9.77, 15.238], [3.988, 8.339, 22.164], [9.247, 4.19, 19.393], [7.489, 9.709, 23.635], [0.488, 9.706, 23.631], [7.476, 3.412, 20.014], [2.239, 1.97, 21.873], [3.952, 7.709, 16.142], [3.901, 8.763, 20.051], [3.987, 6.9, 23.692], [5.683, 4.179, 19.403], [9.24, 1.973, 21.873], [1.078, 4.954, 13.421], [3.961, 3.218, 20.11], [2.408, 4.104, 19.278], [3.988, 3.09, 22.162], [1.002, 3.07, 13.718], [3.928, 5.408, 18.68], [0.59, 9.272, 16.653], [2.238, 5.75, 23.266], [5.738, 4.505, 21.679], [3.988, 1.65, 23.688], [3.99, 9.708, 23.637], [1.915, 9.724, 19.671], [7.488, 1.651, 23.686], [9.236, 9.75, 21.677], [2.437, 2.716, 17.887], [5.788, 9.294, 19.506], [9.24, 4.499, 21.676], [0.489, 1.648, 23.692], [9.384, 2.974, 17.878], [4.948, 6.387, 17.171], [10.347, 10.483, 13.864], [9.239, 5.753, 23.26], [6.681, 6.861, 15.755], [0.49, 8.336, 22.159], [2.241, 4.499, 21.681], [7.977, 0.853, 13.62], [0.492, 7.273, 16.515], [1.023, 8.309, 9.419], [7.235, 0.118, 16.053], [4.04, 3.05, 16.019], [5.393, 2.915, 17.926], [1.526, 9.46, 13.351], [7.142, 4.645, 15.524], [4.868, 2.801, 14.004], [5.746, 7.529, 13.92], [8.776, 1.298, 15.486], [6.005, 0.957, 14.418], [4.682, 1.137, 15.964], [5.014, 4.805, 15.946], [10.455, 0.709, 16.595], [9.092, 9.819, 11.615], [7.867, 7.168, 17.611], [4.361, 0.776, 12.02], [4.902, 10.356, 18.025], [10.036, 2.874, 15.085]]}, "structure_after_r2SCAN": {"cell_angstrom": [10.5, 10.5, 29.0], "elements": "O O O O Si O O Si O Si O Si O O O O O Si Si O O Si Si Si O Si O O O Si O O O Si Si O O O Si O Si O O Si O Si O O Si O O O O O Si O O O O O O Si O Si Si O O O Si O O Si O O Hf O O O O O Hf O Hf Hf O O O Hf Hf O Hf Hf O O Hf Hf O O O O O O O O O Hf O O Hf Hf O O O O O O O Hf O O O Hf Hf Hf O Hf Hf O O O Hf O O O Hf O O O Hf O Hf O Hf O O O Bi O Sc O Sc Sc O Bi Sc Sc O O O O Sc O O O", "tags": "11101010110011101010101001111111010100000111000000000001100111001111000111221212221211212222211111112212122121221211212111211122221221122111212211111111111111111111", "positions_angstrom": [[2.636, 5.813, 11.515], [7.478, 7.983, 12.578], [2.233, 2.344, 12.364], [5.884, 2.443, 5.58], [2.852, 1.168, 11.467], [0.564, 1.267, 5.495], [9.922, 1.955, 12.114], [8.22, 1.629, 8.38], [8.816, 5.988, 9.389], [3.926, 5.355, 10.648], [4.979, 0.571, 7.345], [3.121, 4.092, 7.762], [6.579, 10.123, 11.45], [9.603, 5.969, 18.482], [1.61, 7.603, 13.144], [8.508, 2.124, 5.34], [7.832, 8.271, 9.844], [9.2, 8.319, 5.957], [4.345, 7.811, 9.152], [8.0, 7.351, 5.351], [5.615, 1.186, 9.698], [5.835, 0.018, 8.598], [10.401, 5.825, 16.981], [1.862, 1.843, 8.857], [3.276, 1.653, 5.711], [7.728, 8.963, 11.331], [8.497, 2.048, 9.909], [3.404, 4.727, 9.249], [10.487, 6.392, 11.513], [1.348, 6.212, 12.425], [10.215, 4.044, 10.486], [0.904, 6.184, 9.15], [7.012, 6.582, 7.628], [10.233, 5.624, 10.087], [3.934, 6.487, 6.25], [3.036, 8.451, 9.801], [9.583, 1.3, 7.577], [5.411, 6.386, 5.555], [4.66, 1.943, 6.53], [0.157, 7.94, 5.308], [6.974, 6.236, 6.027], [1.947, 10.355, 11.608], [3.041, 1.712, 9.936], [9.914, 2.48, 10.551], [1.915, 0.639, 7.765], [9.534, 1.0, 5.973], [1.792, 3.168, 7.894], [2.84, 7.321, 5.39], [8.152, 7.243, 8.588], [7.395, 0.229, 8.192], [2.162, 9.77, 5.504], [4.149, 7.168, 7.691], [7.429, 4.682, 5.708], [3.195, 5.057, 6.475], [1.643, 8.293, 5.887], [6.772, 4.585, 13.494], [4.845, 6.654, 10.214], [9.048, 9.944, 5.706], [7.467, 2.858, 7.622], [9.039, 5.553, 16.122], [4.802, 4.392, 11.642], [5.778, 1.012, 11.264], [4.41, 3.12, 7.619], [1.981, 0.748, 6.12], [5.692, 3.61, 12.786], [0.541, 1.68, 9.761], [5.439, 9.019, 8.983], [6.405, 2.32, 11.986], [7.337, 3.072, 6.014], [9.196, 7.953, 7.56], [1.437, 8.235, 7.484], [9.312, 0.491, 12.683], [6.126, 7.822, 18.019], [9.346, 8.805, 17.642], [2.345, 0.42, 23.174], [0.593, 6.819, 23.598], [2.178, 2.857, 15.257], [2.348, 9.667, 21.59], [7.454, 0.268, 18.954], [5.846, 9.674, 21.586], [9.344, 0.422, 23.172], [5.846, 7.148, 21.787], [9.254, 9.762, 19.403], [5.845, 0.424, 23.17], [6.798, 5.361, 18.069], [2.366, 9.331, 17.632], [5.845, 1.898, 21.78], [3.966, 9.619, 16.154], [7.596, 8.261, 22.07], [7.596, 4.379, 23.543], [5.845, 5.674, 23.175], [0.597, 3.007, 22.072], [4.096, 4.378, 23.546], [0.651, 3.475, 19.922], [6.434, 1.146, 17.386], [0.719, 2.544, 16.846], [0.998, 4.663, 17.314], [5.232, 9.505, 14.438], [7.23, 2.509, 15.77], [0.486, 0.341, 19.247], [0.595, 4.377, 23.543], [9.346, 7.142, 21.777], [0.602, 8.388, 19.939], [7.598, 6.821, 23.597], [7.744, 8.374, 19.965], [7.596, 3.011, 22.069], [2.345, 7.14, 21.784], [2.182, 9.722, 15.171], [4.094, 8.259, 22.074], [9.35, 4.107, 19.314], [7.596, 9.629, 23.545], [0.594, 9.626, 23.54], [7.573, 3.338, 19.926], [2.345, 1.89, 21.782], [4.079, 7.659, 16.054], [4.011, 8.675, 19.962], [4.093, 6.82, 23.602], [5.784, 4.104, 19.318], [9.346, 1.893, 21.782], [1.058, 5.011, 13.46], [4.064, 3.147, 20.021], [2.507, 4.025, 19.196], [4.095, 3.01, 22.072], [1.022, 3.115, 13.7], [4.013, 5.335, 18.588], [0.698, 9.183, 16.603], [2.345, 5.67, 23.175], [5.845, 4.426, 21.588], [4.095, 1.57, 23.598], [4.097, 9.628, 23.547], [2.034, 9.63, 19.587], [7.594, 1.571, 23.595], [9.343, 9.67, 21.587], [2.533, 2.627, 17.815], [5.895, 9.207, 19.416], [9.346, 4.42, 21.586], [0.595, 1.568, 23.601], [9.458, 2.882, 17.812], [5.041, 6.32, 17.104], [10.359, 10.489, 13.806], [9.345, 5.673, 23.169], [6.782, 6.797, 15.686], [0.596, 8.256, 22.069], [2.348, 4.419, 21.591], [8.008, 0.854, 13.542], [0.604, 7.186, 16.462], [1.024, 8.325, 9.42], [7.307, 0.047, 15.974], [4.112, 3.009, 15.958], [5.488, 2.846, 17.849], [1.554, 9.49, 13.296], [7.237, 4.568, 15.458], [4.914, 2.782, 13.964], [5.834, 7.494, 13.876], [8.862, 1.193, 15.406], [6.066, 0.935, 14.355], [4.749, 1.091, 15.903], [5.118, 4.746, 15.876], [10.541, 0.613, 16.508], [9.108, 9.873, 11.522], [7.971, 7.086, 17.525], [4.353, 0.775, 11.997], [5.008, 10.261, 17.937], [10.089, 2.808, 15.057]]}, "run_times": ["melt and quench of 2 cells with the learned potential PET-MAD, 64 runs (164 atoms): 3,296 to 5,388 s each on 4 vCPUs (AMD EPYC).", "r²SCAN relaxation, 126 runs (164 atoms): 92 to 1,962 s each on 16 vCPUs (AMD EPYC, Intel Xeon).", "HSE06 single point, 4 runs (164 atoms): 405 to 858 s each on 16 vCPUs (AMD EPYC, Intel Xeon)."]}